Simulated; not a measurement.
{"title": "The residual resistivity of FeSi2 (α phase, with no vacancies) with a long-range order of 0.74", "composition, at.%": {"Fe": 33.3, "Si": 66.7}, "the perfect crystal": "FeSi2 (α phase, with no vacancies), P4/mmm (123)", "series": ["The residual resistivity of FeSi2 (α phase, with no vacancies) as it loses its order", "The residual resistivity of silicides with a long-range order of about 0.75"], "method": "The Kubo–Greenwood formula, summed by our own script on the levels and velocities of plane-wave PAW DFT in VASP 6.6.1, in PBEsol, r²SCAN and LDA, all on structures that PBEsol relaxed at 400 eV on 2×2×2 k-points. Each method has one self-consistent run on each cell, on 8 other inequivalent k-points, at 400 eV, with a Gaussian smearing of 0.1 eV and the PBE PAW datasets Si and Fe. The moments are collinear and began parallel, but were free to turn over, and no other magnetic order was tried. Each spin's resistivity is fitted alone, and the two are combined in parallel, as if no spin flipped. PBEsol comes first, since r²SCAN tends to overestimate metals' moments. Since weak moments are easily lost, each run's charge first settled without spin, and moments of 1.2 μB on each Fe then had 20 steps of plain mixing, before Pulay's. The atoms' relaxation lacked that care, and may have had smaller moments or none. The perfect crystal was run without spin, though r²SCAN gives it moments in some of our other runs. A periodic cell conducts perfectly by itself, so each one's conductivity, as a mean over directions, was summed with an added scattering rate η of 0.1 to 0.5 eV (a Lorentzian's half width), and fitted to 1/(ρ + aη) + cη. The result is the cells' mean ρ, and the extrapolation is our own. The atoms are at rest, so it leaves out phonons, as well as grain boundaries, surfaces, spin–orbit coupling and localisation beyond the cell.", "structures found by": "Three supercells of different shapes each had 64 Fe and 128 Si sites. In each, 11 random atoms of each element swapped places. The long-range order is 1 less the shares of each element's sites that hold the other, so that 0 is random. Each cell was shaken and relaxed on the learned potential PET-MAD, and PBEsol then relaxed its atoms and its cell. The disorder is frozen in, and wasn't annealed. We didn't calculate whether the crystal would hold so much, or would hold it in this form, so a real film may instead have other defects, clusters or a second phase.", "our tests": "We compared about 680 of our results with about 3 defects for each 100 sites, in PBEsol, with the dilute limit by another method and program, which they needn't match exactly. In hosts with ample carriers, about 530 defects with no spin gave a median of 0.99 times that limit, with four fifths between 0.78 and 1.22 times, and all between 0.3 and 2.5. Another 70 weak scatterers, whose limit is under 5 µΩ·cm, gave 0.8 to 2.3 times, and 34 that were run with spin 0.2 to 1.9. In semimetals and other hosts with few carriers, 46 gave 0.1 to 3.3 times. That leaves out the cases that we call unresolved and ten whose guests lay in another place, and no larger amount was compared. The functionals share these errors, so their spread is no bound on them.", "lab check": "This method narrowly passed its lab check on crystals. r²SCAN (or PBEsol, for three with moments) was off by a factor of 1.32 on average, where our limit for passing is 1.35, against the measured residual resistivities of 21 crystals with 2 to 26% of vacancies or solutes. It gave 0.6 to 1.3 times the measured value, but 3.5 times for one nitride whose perfect crystal is unstable. It put in the right order all ten pairs that differ only in amount, and whose measured values differ by over 20%. None had interstitials or exchanged atoms, and none was of NiAl, TiN, Ru, Mo, Rh or Ir.", "doubts": ["Its moments began parallel, and its electrons' spins never flip. Unaligned moments or spin–orbit coupling could raise the value. r²SCAN tends to overestimate metals' moments.", "Some of these results are doubtful; see the notes after them."], "results": {"PBEsol": {"the residual resistivity, in µΩ·cm": 339, "the same from each cell alone, µΩ·cm": [311, 365, 341], "the same from η of 0.2 to 0.6 eV, µΩ·cm": 329, "the same for each spin alone, along the starting moments and against them, as a mean over the cells with spin, µΩ·cm": [620, 760], "the same for the perfect crystal, which should give zero, µΩ·cm": 32.7, "states at the Fermi level, per eV and atom": 0.43, "the perfect crystal's states there": 0.36, "energy over the perfect crystal, eV per atom": 0.202, "mean and largest size of an atom's moment, μB": [0.06, 1.85], "each cell's net moment and the sum of its atoms' moments' sizes, μB": [[13.3, 14.4], [4.0, 6.4], [10.5, 12.3]]}, "r²SCAN": {"the residual resistivity, in µΩ·cm": 381, "the same from each cell alone, µΩ·cm": [377, 380, 385], "the same from η of 0.2 to 0.6 eV, µΩ·cm": 373, "the same for each spin alone, along the starting moments and against them, as a mean over the cells with spin, µΩ·cm": [590, 1100], "the same for the perfect crystal, which should give zero, µΩ·cm": 21.5, "states at the Fermi level, per eV and atom": 0.31, "the perfect crystal's states there": 0.35, "energy over the perfect crystal, eV per atom": 0.209, "mean and largest size of an atom's moment, μB": [0.2, 2.66], "each cell's net moment and the sum of its atoms' moments' sizes, μB": [[34.3, 44.2], [25.1, 34.9], [27.7, 38.6]]}, "LDA": {"the residual resistivity, in µΩ·cm": 330, "the same from each cell alone, µΩ·cm": [296, 359, 335], "the same from η of 0.2 to 0.6 eV, µΩ·cm": 321, "the same for each spin alone, along the starting moments and against them, as a mean over the cells with spin, µΩ·cm": [630, 690], "the same for the perfect crystal, which should give zero, µΩ·cm": 38.4, "states at the Fermi level, per eV and atom": 0.46, "the perfect crystal's states there": 0.36, "energy over the perfect crystal, eV per atom": 0.208, "mean and largest size of an atom's moment, μB": [0.03, 1.4], "each cell's net moment and the sum of its atoms' moments' sizes, μB": [[8.3, 8.8], [2.1, 3.0], [5.4, 6.6]]}}, "the methods' range, as % of their mean": 15, "each element's rough share of the states at the Fermi level within the atoms' spheres, in PBEsol, %": {"Fe": 90, "Si": 10}, "the relaxed cells, in PBEsol": {"density, g/cm³": 4.96, "the perfect crystal's density, g/cm³": 5.08, "swelling over the perfect crystal with as many sites, % by volume (unsure by 0.5 points or more)": 2.3, "the largest principal strain of any cell against the perfect crystal, at equal volumes, % (unsure by up to 2 points)": 2.8, "rms move of the atoms from their sites, Å": 0.29, "shortest and typical distance from an atom of the first element to the nearest of the second, Å": {"Fe–Fe": [2.32, 2.58], "Fe–Si": [2.14, 2.27], "Si–Si": [2.27, 2.36]}}, "the first cell": {"vectors, Å": [[-2.686, 7.987, -10.579], [2.626, -7.97, -10.549], [-13.266, -2.654, -0.037]], "atoms, Å": [["Si", -11.5, 1.34, -12.12], ["Si", -12.01, 1.17, -14.41], ["Si", -13.15, -0.06, -10.72], ["Si", -11.9, 1.28, -6.64], ["Si", -11.88, 1.66, -8.96], ["Si", -9.32, -6.81, -12.05], ["Si", -9.34, -6.64, -14.39], ["Si", -9.32, -4.01, -17.44], ["Si", -9.38, -1.3, -17.34], ["Si", -9.34, -1.51, -19.7], ["Si", -9.26, -6.74, -6.85], ["Si", -9.39, -6.76, -9.18], ["Si", -9.31, -3.56, -12.28], ["Si", -9.52, -4.0, -14.54], ["Si", -10.61, -5.09, -10.91], ["Si", -9.12, -3.56, -6.81], ["Si", -9.35, -3.88, -9.08], ["Si", -10.51, -5.22, -5.35], ["Si", -11.79, 3.93, -11.9], ["Si", -9.34, -3.98, -3.66], ["Si", -9.45, -1.29, -14.34], ["Si", -10.74, -2.3, -10.53], ["Si", -9.35, -1.07, -8.72], ["Si", -9.24, -1.38, -1.41], ["Si", -9.28, -1.36, -3.78], ["Si", -9.47, 1.36, -14.42], ["Si", -9.3, 1.17, -6.64], ["Si", -9.26, 1.43, -9.04], ["Si", -6.7, -6.67, -11.93], ["Si", -6.68, -6.61, -14.29], ["Si", -6.69, -4.01, -17.11], ["Si", -9.81, 3.91, -8.84], ["Si", -6.87, -1.44, -17.33], ["Si", -6.57, -1.18, -19.65], ["Si", -6.67, -6.59, -6.68], ["Si", -6.7, -6.69, -9.12], ["Si", -6.73, -4.07, -12.03], ["Si", -6.78, -3.96, -14.4], ["Si", -6.57, -4.07, -6.58], ["Si", -6.66, -4.05, -9.0], ["Si", -6.55, -4.11, -3.84], ["Si", -6.79, -1.13, -12.05], ["Si", -6.88, -1.33, -14.37], ["Si", -8.02, -2.39, -10.46], ["Si", -6.84, -1.34, -6.61], ["Si", -6.51, -1.19, -8.93], ["Si", -6.61, -1.43, -1.49], ["Si", -6.6, -1.36, -3.82], ["Si", -6.8, 1.37, -11.9], ["Si", -7.03, 1.21, -14.23], ["Si", -6.64, 1.35, -6.55], ["Si", -6.67, 1.35, -8.9], ["Si", -4.05, -6.6, -12.0], ["Si", -6.63, 1.36, -3.79], ["Si", -4.05, -4.01, -17.13], ["Si", -6.6, 4.23, -8.89], ["Si", -4.07, -3.9, -11.95], ["Si", -4.11, -3.96, -14.33], ["Si", -8.22, 5.05, -10.4], ["Si", -3.98, -1.59, -17.64], ["Si", -6.68, 1.11, -17.46], ["Si", -3.99, -6.6, -9.24], ["Si", -3.93, -3.92, -6.91], ["Si", -4.06, -3.92, -9.25], ["Si", -6.88, 4.01, -12.15], ["Si", -6.57, 4.06, -14.44], ["Si", -4.14, -1.11, -11.95], ["Si", -3.86, -1.49, -14.26], ["Si", -4.14, -1.14, -6.87], ["Si", -4.01, -1.3, -9.22], ["Si", -3.84, -1.37, -1.39], ["Si", -4.06, -1.23, -3.73], ["Si", -5.17, -0.23, -15.89], ["Si", -3.93, 1.24, -14.34], ["Si", -3.96, 1.36, -6.61], ["Si", -3.66, 1.27, -8.96], ["Si", -1.32, -6.6, -12.04], ["Si", -3.94, 1.35, -3.85], ["Si", -5.32, 2.45, -15.9], ["Si", -3.95, 4.03, -12.14], ["Si", -4.07, 4.08, -14.46], ["Si", -5.33, 2.68, -10.53], ["Si", -3.88, 3.86, -6.77], ["Si", -3.96, 4.02, -9.07], ["Si", -1.31, -3.88, -11.93], ["Si", -1.21, -4.05, -14.28], ["Si", -1.28, -1.25, -17.51], ["Si", -4.18, 6.57, -9.3], ["Si", -3.92, 1.2, -17.55], ["Si", -1.35, -6.8, -9.29], ["Si", -1.45, -3.95, -6.98], ["Si", -1.3, -3.89, -9.3], ["Si", -2.49, -2.58, -15.82], ["Si", -1.4, -1.28, -11.94], ["Si", -0.89, -1.18, -14.24], ["Si", -1.29, -1.02, -6.99], ["Si", -1.28, -1.09, -9.32], ["Si", -2.63, -2.36, -5.37], ["Si", -1.01, -1.17, -3.78], ["Si", -1.79, 1.37, -12.22], ["Si", -1.43, 1.36, -14.61], ["Si", -1.21, 1.47, -6.86], ["Si", 1.39, -6.96, -12.08], ["Si", -1.32, 1.37, -3.89], ["Si", -1.44, 3.92, -12.08], ["Si", -1.5, 4.13, -14.47], ["Si", -14.57, 1.36, -6.74], ["Si", -1.36, 3.78, -9.07], ["Si", 1.33, -4.21, -12.08], ["Si", -11.94, -6.41, -14.44], ["Si", -11.97, -4.01, -17.37], ["Si", -14.46, 3.86, -9.2], ["Si", -1.41, 1.38, -17.37], ["Si", 1.28, -6.73, -9.17], ["Si", 1.2, -3.91, -6.77], ["Si", -11.92, -6.75, -9.17], ["Si", -12.19, -3.89, -12.41], ["Si", -12.02, -3.99, -6.71], ["Si", -12.03, -3.85, -9.09], ["Si", -14.63, 3.86, -12.11], ["Si", -11.7, -1.17, -12.38], ["Si", -12.07, -1.51, -14.64], ["Si", -11.67, -1.29, -6.61], ["Si", -12.26, -1.17, -8.84], ["Si", -11.94, -1.46, -1.48], ["Si", -11.97, -1.51, -3.85], ["Si", -12.0, -1.3, -17.39], ["Si", -11.98, -1.42, -19.76], ["Fe", -13.43, 0.13, -15.96], ["Fe", -13.26, 0.03, -5.23], ["Fe", -13.23, 2.37, -10.73], ["Fe", -12.07, 3.98, -9.11], ["Fe", -13.28, 5.24, -10.76], ["Fe", -10.64, -8.14, -10.65], ["Fe", -10.64, -5.31, -16.02], ["Fe", -10.68, -2.64, -16.08], ["Fe", -9.36, -1.29, -12.03], ["Fe", -9.24, -1.26, -6.59], ["Fe", -10.58, -2.75, -5.25], ["Fe", -10.73, 0.02, -15.88], ["Fe", -9.15, 1.33, -12.12], ["Fe", -10.69, 0.03, -10.21], ["Fe", -10.6, 0.0, -5.03], ["Fe", -10.52, 2.65, -10.56], ["Fe", -10.54, 5.32, -10.53], ["Fe", -7.99, -8.02, -10.53], ["Fe", -8.0, -5.33, -15.78], ["Fe", -8.29, -5.26, -10.57], ["Fe", -8.21, -5.31, -5.37], ["Fe", -9.17, 3.94, -12.13], ["Fe", -8.1, -2.65, -15.8], ["Fe", -7.9, -2.71, -5.07], ["Fe", -8.08, 0.02, -15.92], ["Fe", -7.98, -0.02, -10.28], ["Fe", -7.94, 0.02, -5.06], ["Fe", -7.84, 2.76, -10.26], ["Fe", -5.35, -5.29, -15.75], ["Fe", -4.26, -1.47, -19.85], ["Fe", -5.34, -7.98, -10.51], ["Fe", -5.43, -5.29, -10.55], ["Fe", -7.57, 2.66, -15.96], ["Fe", -5.47, -2.51, -15.79], ["Fe", -5.61, -2.61, -10.63], ["Fe", -5.13, -2.65, -5.38], ["Fe", -4.33, 1.47, -12.17], ["Fe", -5.37, 0.13, -10.4], ["Fe", -5.31, 0.02, -5.27], ["Fe", -5.3, 2.8, -5.17], ["Fe", -5.33, 5.12, -10.72], ["Fe", -2.69, -7.91, -10.8], ["Fe", -2.69, -5.25, -10.6], ["Fe", -2.73, -2.6, -10.58], ["Fe", -1.12, -1.48, -1.58], ["Fe", -2.8, -0.14, -15.99], ["Fe", -2.72, 0.05, -10.65], ["Fe", -1.24, 1.47, -9.14], ["Fe", -2.68, -0.06, -5.23], ["Fe", -2.96, 2.69, -16.0], ["Fe", -2.89, 2.64, -10.59], ["Fe", -2.63, 2.68, -5.27], ["Fe", -2.61, 5.19, -10.44], ["Fe", -0.01, -7.99, -10.66], ["Fe", 0.0, -5.31, -10.58], ["Fe", -0.2, -2.62, -15.92], ["Fe", -11.91, -3.95, -14.53], ["Fe", 0.35, -2.61, -10.6], ["Fe", -0.37, -2.62, -5.53], ["Fe", -11.93, -4.19, -3.86], ["Fe", -0.12, 0.03, -16.07], ["Fe", -13.11, -2.49, -10.87], ["Fe", -13.28, -2.6, -5.47], ["Fe", -15.9, 5.19, -10.48]]}, "notes_on_the_results": {"doubts": ["Above about 300 µΩ·cm, localisation and the functionals' too small gaps matter, so the true value may be far higher.", "The perfect crystal should give zero, but gives 33 µΩ·cm in PBEsol and 38 µΩ·cm in LDA, as the fit can take low transitions between a crystal's own bands for scattering. This value may be too high by about as much.", "The perfect crystal has few or slow carriers, which so few k-points sample poorly, so with few or weak defects the value may be off severalfold.", "A relaxation stopped early, with forces of up to 0.15 eV/Å and pressures of up to 0.2 GPa."]}, "run_times": ["relaxations with the learned potential PET-MAD, and not DFT, 4 runs (192 atoms): 53 to 1,389 s each on 4 vCPUs (AMD EPYC, Intel Xeon).", "PBEsol test for moments, in VASP, 4 runs (192 atoms): 1,466 to 2,734 s each on 32 vCPUs (AMD EPYC, Intel Xeon).", "PBEsol relaxation, in VASP, 9 runs (192 atoms): 864 to 12,035 s each on 32 vCPUs (AMD EPYC, Intel Xeon).", "r²SCAN single point with optical matrix elements, in VASP, 6 runs (192 atoms): 1,691 to 16,979 s each on 32 vCPUs (AMD EPYC, Intel Xeon).", "PBEsol single point with optical matrix elements, in VASP, 6 runs (192 atoms): 963 to 4,705 s each on 32 vCPUs (AMD EPYC, Intel Xeon).", "LDA single point with optical matrix elements, in VASP, 6 runs (192 atoms): 858 to 7,568 s each on 32 vCPUs (AMD EPYC, Intel Xeon)."]}